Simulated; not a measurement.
{"formula": "CsLiHgTe2", "space_group": "I-4m2", "property": "point defect", "of": {"defect": "Hg vacancy"}, "method": {"name": "r²SCAN+rVV10 supercell at one k-point, searched from several starting structures in PBEsol, corrected for its size, and set against HSE06's band edges", "program": "VASP 6.6.1, with our DFT code for the band edges and the permittivity, and pydefect 0.10.1 for the correction", "known_error": "This sort of defect wasn't checked systematically, but donors' levels deeper than 0.1 eV were 0.4 eV from measured ones on average, and anion vacancies' 0.6 eV, and localised holes were up to 0.8 eV too deep; formation energies were 0.5 eV off for Schottky and Frenkel pairs, nearly all in halides, and a like calculation of neutral oxygen vacancies was 0.8 eV off."}, "notes": ["Charges from +4 to −2 were calculated, in a supercell of 50 atoms whose images lie 10.7 Å apart. There, at one mean-value k-point, away from Γ, VASP relaxed 26 defect structures with PBEsol, and then, with r²SCAN+rVV10, the best at each charge that the defect held. A relaxation stops, often at its first step in the second functional, once it is predicted to gain under 4 meV more in the first or 8 meV in the second, and that gain is counted. One that runs out of steps may have up to 50 meV left. The size correction (after Kumagai and Oba) uses a static permittivity of 10.1 to 13.8 by axis.", "The remaining notes are on the crystal's structure and ground state.", "Without spin–orbit coupling, a narrow gap in r²SCAN+rVV10 of a compound of Sb, Te, Hg or Tl can be too wide as well as too narrow.", "With spin–orbit coupling a gap in r²SCAN+rVV10 is usually too narrow, so it needn't be nearer the real one than the gap without."], "caution": "Some of these results are doubtful; see the notes after them.", "structure": {"cell": {"a": 4.621, "c": 15.528}, "sites": [["Cs", "2a", 0, 0, 0], ["Li", "2c", 0, 0.5, 0.25], ["Hg", "2d", 0, 0.5, 0.75], ["Te", "4e", 0, 0, 0.3593]], "relaxed_in": "r²SCAN+rVV10", "starting_structure": "a guess, made by putting other elements into another crystal's structure, and relaxing or resizing it with learned potentials"}, "values": {"host_band_gap_eV": 1.5, "stable_charges": [2, 0, -1, -2], "further_charges_may_be_stable": true, "transition_levels": [{"charges": "+2/0", "above_valence_band_eV": 0.19, "below_conduction_band_eV": 1.31}, {"charges": "0/-1", "above_valence_band_eV": null, "below_conduction_band_eV": null}, {"charges": "-1/-2", "above_valence_band_eV": 0.75, "below_conduction_band_eV": 0.75, "kind": "hole localised at the defect"}], "formation_energy_with_fermi_level_at_valence_band_top_eV": {"+2": 0.91, "0": 1.29, "-1": 1.82, "-2": 2.57}, "formation_energy_with_fermi_level_in_mid_gap_eV": 1.07, "growth_for_these_energies": {"favours_the_defect": "most", "chemical_potentials_from_elements_at_0_K_eV": {"Hg": -0.54}, "in_equilibrium_with": ["solid Li₂Te from the Materials Project", "solid Cs₂Te₃ from the Materials Project"]}, "opposite_growth": {"chemical_potentials_from_elements_at_0_K_eV": {"Hg": 0.0}, "in_equilibrium_with": ["elemental Hg"], "adds_to_formation_energy_eV": 0.54}, "unpaired_electrons": {"+2": 0, "0": 0, "-1": 1, "-2": 0}, "capture_of_a_carrier": {"charge_before": -1, "captures": "electron", "zero_phonon_line_eV": 0.75, "relaxation_energy_eV": 0.52, "mean_phonon_energy_meV": 16, "huang_rhys_factor": 33.4, "classical_barrier_to_nonradiative_capture_eV": 0.03, "emission_peak_if_radiative_eV": null, "emission_width_at_300_K_eV": null}}, "ground_state": {"method": "r²SCAN+rVV10", "program": "our DFT code", "energy_above_hull_meV_per_atom": 0, "magnetic_order": "none"}, "notes_on_the_results": {"notes": ["Aligned by the mean electrostatic potential, HSE06's valence-band top lies 0.23 eV below r²SCAN+rVV10's, and its conduction-band bottom 0.17 eV above r²SCAN+rVV10's, whose gap is 1.10 eV with the supercell's settings. These values leave out spin–orbit coupling, which narrows the ground state's gap by 0.22 eV. Unless it is said below, a deep level stays put while those edges move, so its depth changes by that edge's shift.", "The level (+2/0) takes more than one electron at once, and there the charge +1 lies at most 0.19 eV higher (which is what a free hole adds to the charge of 0), so the size of any negative U isn't known. The level (0/−1) isn't settled, since if the localised hole comes out too deep, it comes out too near the valence band. The crossing (0/−2) doesn't depend on that, and lies 0.64 eV above the valence-band top. At the level (−1/−2) the hole is localised on a pair of Te that were 4.76 Å apart. Its energy is taken from the orbital that it empties, in the distorted cell with that orbital filled, since r²SCAN would spread it out, and moves with the valence-band top from r²SCAN to HSE06.", "At a charge of −2, its 4 nearest Te (at first 2.87 Å away) move by under 0.05 Å on average, and its 4 nearest Li (at first 3.27 Å away) move about 0.2 Å inwards. At a charge of 0, one Te atom nearby moves 1.0 Å towards the site, and then has 2 Li at 2.75 to 2.91 Å, 1 Te at 2.82 Å and 1 Hg at 2.99 Å, while one other Te atom moves 0.9 Å towards the site. At a charge of +2, one Te atom nearby moves 3.4 Å, into the empty site, and then has 3 Te at 2.89 to 2.99 Å and 2 Li at 3.19 Å. At a charge of −1 the defect has the localised hole. It is shared by two Te, which close from 4.76 to 3.95 Å and hold 38% of its orbital each.", "At a charge of −1 the defect can capture an electron from the conduction-band bottom, which frees 0.75 eV. The atoms then move, by 8.2 amu^½ Å in mass-weighted distance, and give 0.52 eV to phonons, so the emission peaks at 0.23 eV. Of that relaxation, 0.11 eV is the correction for the cell's size, mostly for the ions' polarisation beyond it. The motion and its forces are only those within the cell. By the forces that set off that motion, the phonons' mean energy is 16 meV, and so the Huang–Rhys factor is 33. That makes the band 0.21 eV wide at half its height in the cold, and 0.39 eV at 300 K. The two states' parabolas cross 0.03 eV up, which is the classical barrier to capture without light. Any error in HSE06's gap passes into these energies. Stiff modes rule the phonons' mean energy, so the Huang–Rhys factor is a lower bound. By these energies so much of what the capture frees goes to phonons that it would hardly give light, so its peak and width are only for information. In our tests in GaN, this method's emission peaks were 0.15 to 0.9 eV too low.", "At a charge of 0 or above, the vacancy's holes can bond the anions around it in many ways. So further starting structures brought those anions together, or moved one towards the empty site. The most promising new structures, if any, were also relaxed in r²SCAN+rVV10, and count where it finds them clearly lower. A still lower one isn't ruled out. That near the valence-band top, and at so high a charge, (+2/0) may not lie in the gap at all, given the error of the correction for the cell's size.", "With the Fermi level at the conduction-band bottom, Li on Hg's site and a distant vacancy of Li together cost 0.6 eV less, so there this vacancy may turn into such a pair.", "These numbers aren't settled, and are only for information. Counted from the valence-band top, the runs put the level (0/−1) at 0.54 eV.", "With the Fermi level less than 0.21 eV below the conduction-band bottom its energy is below zero, so it would form until it had pushed the Fermi level back.", "The level (+2/0) lies inside r²SCAN's own valence band, and would leave the gap if it moved with that edge to HSE06's. The charge −1 is stable by only 0.11 eV, which is within this method's error, so it may not be stable at all. At a charge of +2 it has in effect become Te on Hg's site beside a vacancy of Te. No barrier to that change was calculated, so a plain vacancy may persist, with other levels. Only the nearest neighbours are listed, so longer bonds may be left out.", "The remaining notes are on the crystal's structure and ground state.", "Learned potentials relaxed some other structures of this formula and put them higher, and DFT didn't calculate them, so one may still be lower."]}, "run_times": {"this_property": ["Our DFT code, r²SCAN single point, 2 runs (5 atoms): 5 s (75 k-points) and 7 s (243 k-points) on 4 vCPUs (Intel Xeon).", "Our DFT code, r²SCAN single point with band energies, 3 runs (5 atoms): from 9 s (75 k-points, bands at 3 k-points) to 16 s (75 k-points, bands at 54 k-points) on 4 vCPUs (Intel Xeon), summing to 36 s.", "Our DFT code, HSE06 single point (5 atoms, 147 k-points): 51 s on 16 vCPUs (Intel Xeon).", "Our DFT code, r²SCAN DFPT Γ-point phonons, permittivity and Born charges with their ground state (5 atoms, 147 k-points, 588-point k-mesh for the density and further k-points of its own for the field's response): 61 s on 16 vCPUs (Intel Xeon).", "pydefect, finite-size charge corrections, 36 runs: 2 to 5 s each on 4 vCPUs, summing to 88 s.", "Its runs, timed or not, include those on the perfect crystal, and any on an element, but not those behind its hull of competing phases."]}}